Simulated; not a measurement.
{"formula": "SrFe2F6", "space_group": "C2/m", "property": "Bader charges", "method": {"name": "r²SCAN+U (U = 2.5 eV on Fe), with Bader's analysis of the density", "program": "our DFT code", "known_error": "In our tests on over 100 crystals, our DFT code's and VASP's mean charges of an element differed by 0.01 e in the median, and by about 0.3 e at most, in perchlorates, where our DFT code's match a calculation with all the electrons."}, "notes": ["A Bader charge is not an oxidation state: in a salt it's usually smaller, and in an alloy it also counts how the atoms share the space.", "Our own script averages the atoms' charges, and gives any maximum of the density on a bond between two like atoms of a non-metal or metalloid to those atoms.", "The remaining notes are on the crystal's structure and ground state.", "In our tests on five chlorides and bromides, the gap in r²SCAN with a U was up to 1.5 eV too narrow. We have tested no fluoride, whose gap may be several eV too narrow.", "r²SCAN+U can choose the wrong magnetic order, or give one to a crystal that really has none."], "caution": "The crystal's structure or ground state is in some doubt; see the notes after the results.", "structure": {"cell": {"a": 5.323, "b": 9.628, "c": 5.188, "beta": 91.04}, "sites": [["Sr", "2a", 0, 0, 0], ["Fe", "4h", 0, 0.3367, 0.5], ["F", "4i", 0.3623, 0, 0.7228], ["F", "8j", 0.1837, 0.1773, 0.2852]], "relaxed_in": "r²SCAN+U (U = 2.5 eV on Fe)", "starting_structure": "a calculated one from the Open Quantum Materials Database"}, "values": {"mean_charges_e": {"Sr": 1.75, "Fe": 1.59, "F": -0.82}, "mean_basin_volumes_Å3": {"Sr": 17.7, "Fe": 9.7, "F": 15.9}}, "ground_state": {"method": "r²SCAN+U", "program": "our DFT code", "energy_above_hull_meV_per_atom": 41, "magnetic_order": "ferromagnetic", "kind_of_order_is_decided_in_this_method": false}, "notes_on_the_results": {"notes": ["The remaining notes are on the crystal's structure and ground state.", "The magnetic order is undecided, since the lowest states are too close to rank with confidence.", "The gap depends on the order: in r²SCAN+U and on the same k-points, another state, with opposed spins and no net moment, has a gap that is 0.17 eV wider."]}, "run_times": {"this_property": ["Our DFT code, r²SCAN+U single point with Bader charges (9 atoms, 360 k-points, spin-polarised): 38 s on 16 vCPUs (Intel Xeon)."]}}